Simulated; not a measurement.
{"formula": "LaCuZn11", "space_group": "C2/m", "property": "relaxed structure and formation energy", "method": {"name": "r²SCAN", "program": "dft", "known_error": "On alloys and other crystals with few anions or none in our tests, it missed measured formation enthalpies by 0.05 eV per atom and volumes by 1.5% on average. Its competing phases and elements may have used any of our builds. Put on one zero, their energies agreed within 0.13 meV per atom in nine of ten, but about one magnetic run in fifty ended in another state."}, "notes": ["A learned potential took the relaxation's first steps, and DFT finished it. No distortion of lower symmetry was looked for, except any that an order of spins or orbitals brings, so the crystal may be unstable against one.", "The hull is built from a list of measured and predicted phases of these elements, in the same method. Most of those were relaxed by a learned potential and then loosely by DFT, which in a few left the potential's cell as it was.", "In our tests the cohesive energies of 22 transition metals missed by 0.4 eV per atom on average, and a compound carries its elements' errors in proportion.", "The states at the Fermi level are averaged over about 0.1 eV.", "A label such as Zn1 counts that element's sites, in the structure's order.", "The formation energy is relative to double hcp La, fcc Cu and hcp Zn.", "Our list of phases has no other structure of this formula, so none was compared."], "values": {"formation_energy_eV_per_atom": -0.223, "energy_above_hull_meV_per_atom": 46, "cohesive_energy_eV_per_atom": 2.07, "band_gap_eV": 0.0, "states_at_fermi_level_per_eV_per_atom": 0.24, "unenhanced_sommerfeld_coefficient_mJ_per_K2_per_mol_of_atoms": 0.57, "density_g_per_cm3": 7.61, "volume_Å3_per_atom": 15.48, "magnetic_order": "none", "dimensions_of_bonding": 3, "is_polar": false, "nearest_neighbours_Å": {"Cu–Zn": 2.52, "Zn–Zn": 2.52, "La–Zn": 3.18}, "neighbours": {"La": "18 Zn at 3.18 to 3.40 Å and 2 Cu at 3.41 Å", "Cu": "10 Zn (2 at 2.52, 4 at 2.54 and 4 at 2.69 Å) and 2 La at 3.41 Å [icosahedron]", "Zn1": "2 Cu at 2.52 Å, 8 Zn (4 at 2.56 and 4 at 2.73 Å) and 2 La at 3.40 Å [icosahedron]", "Zn2": "10 Zn at 2.52 to 2.78 Å and 2 La at 3.40 Å [icosahedron]", "Zn3": "1 Cu at 2.54 Å, 9 Zn at 2.56 to 2.91 Å and 2 La at 3.23 and 3.25 Å [distorted icosahedron]", "Zn4": "12 Zn at 2.57 to 3.15 Å, 1 Cu at 2.69 Å and 1 La at 3.18 Å"}, "lowest_mixture_of_other_formulas": [{"formula": "LaZn13", "space_group": "Fm-3c", "share_of_atoms": 0.538, "formation_energy_eV_per_atom": -0.249, "structure_is_from": "the Materials Project"}, {"formula": "LaCu2Zn9", "space_group": "I4_1/amd", "share_of_atoms": 0.462, "formation_energy_eV_per_atom": -0.292, "structure_is_from": "Alexandria"}], "energy_above_that_mixture_meV_per_atom": 46}, "structure": {"cell": {"a": 5.042, "b": 12.619, "c": 6.8, "beta": 111.55}, "sites": [["La", "2a", 0, 0, 0], ["Cu", "2d", 0, 0.5, 0.5], ["Zn", "2c", 0, 0, 0.5], ["Zn", "4e", 0.25, 0.25, 0], ["Zn", "8j", 0.1114, 0.3877, 0.2302], ["Zn", "8j", 0.1882, 0.1765, 0.3593]], "relaxed_in": "r²SCAN", "before_relaxation": {"source": "a calculated one from the Alexandria database", "space_group": "C2/m", "cell": {"a": 5.202, "b": 12.73, "c": 6.864, "beta": 111.89}, "sites": [["La", "2a", 0, 0, 0], ["Cu", "2d", 0, 0.5, 0.5], ["Zn", "2c", 0, 0, 0.5], ["Zn", "4e", 0.25, 0.25, 0], ["Zn", "8j", 0.1094, 0.3888, 0.2279], ["Zn", "8j", 0.1901, 0.1766, 0.3591]]}}, "notes_on_the_results": {"notes": ["The relaxed crystal is itself among the listed phases, one from Alexandria.", "No lower state came from starting with parallel spins."]}, "run_times": {"relaxation_and_ground_state": ["The learned potential PET-MAD, first guess at the structure, which DFT may not use (13 atoms): 14 s on 4 vCPUs (AMD EPYC).", "r²SCAN single point, 2 runs (13 atoms): 17 s (48 k-points, spin-polarised) and 17 s (192 k-points, light settings) on 4 vCPUs (AMD EPYC).", "r²SCAN single point, 3 runs (13 atoms): from 13 s (192 k-points, spin-polarised, light settings) to 15 s (450 k-points) on 16 vCPUs (AMD EPYC), summing to 42 s.", "r²SCAN relaxation, 2 runs (13 atoms): 17 s (240 k-points, 5 steps) and 23 s (450 k-points, 4 steps) on 16 vCPUs (AMD EPYC).", "r²SCAN single point with band energies (13 atoms, 240 k-points, bands at 338 k-points): 13 s on 16 vCPUs (AMD EPYC).", "Together these used 29 vCPU-minutes."]}}